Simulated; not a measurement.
{"material": "amorphous SiO₂/largely crystalline HfO₂ with an oxide layer of 75% P and 25% Li", "family": "dipole layers between amorphous silica and largely crystalline hafnia", "design": {"dopant": "Li", "codopant": "P", "share": 75}, "added_cations_1e14_per_cm2": {"Li": 1.81, "P": 5.44}, "method": "Learned potentials made this structure. NEP89 quenched the two films, and PET-MAD relaxed them, and then, with every mass set to 25 u, melted the middle of the stack at 5000 K, held it at 3200 K for 4.5 ps, cooled it to 1400 K in 9 ps and then to 100 K, and relaxed it. r²SCAN at 500 eV (PAW, Γ point, dipole correction) then relaxed it for up to 12 steps, towards 0.12 eV/Å. Atoms tagged 0 stayed where the potentials put them, and those tagged 2 moved as one body. The undoped stacks' and crystalline oxides' values were calculated beforehand in the DFT code, with the same PAW files. A threshold shift is the vacuum step of a blank, which is the same stack with a layer of HfO₂, less this stack's. In trials with P alone, no chain of bonds joined the silica to the hafnia in 3 of 16 cells. The shift of such a cell is that of two separate faces with the oxide between them, and not of a bonded gate stack.", "check_against_measurements": "This method missed its check: for six elements, differences between mean shifts were 0.32 V off, where 0.25 was allowed and predicting no change gives 0.44. That supports a large change's direction, and not its size. The other quantities are unchecked. No measured shift was compared for Li. No measured shift was compared for P.", "limits": "There is no silicon channel, gate metal or fixed charge, and the layer was put at the interface by hand. The potentials have no explicit long-range electrostatics. PET-MAD's energies favour large dipoles more than r²SCAN's do, so it probably exaggerates differences between layers. The slab's free faces can set its gap. The melt's height is fixed by an assumed volume for each oxide, which the added thickness mostly repeats.", "note": "This is one small glass. Its step scatters from glass to glass by 0.6 to 1.2 V, depending on the layer, so only the mean of many is a prediction. A state's shares are as the DFT code divides it among the atoms, and another division would give other shares.", "zero_of_the_shifts": "The blank only adds HfO₂ to HfO₂, which should shift nothing, yet its vacuum step lies 0.26 ± 0.05 V from that of the stack with no layer, for an unknown cause. So the zero of these shifts is unsure by about that much, and those from the blank were mostly more negative than the measured ones.", "threshold_shift_of_all_cells_V": {"mean": -0.681, "standard_error": 0.123, "cells": 127, "mean_from_the_stack_with_no_layer": -0.417}, "r2SCAN": {"vacuum_step_hafnia_less_silica_eV": -2.27, "slab_gap_eV": 3.054, "highest_filled_state_shares": {"Si": 0.05, "O": 0.93, "Hf": 0.0, "Li": 0.02, "P": 0.0}, "lowest_empty_state_shares": {"Si": 0.0, "O": 0.39, "Hf": 0.6, "Li": 0.0, "P": 0.0}, "threshold_shift_V": 0.487, "largest_force_left_eV_per_angstrom": 0.386, "dopants": {"Li": {"effective_coordination_number": 2.46, "oxygen_bond_angstrom": 1.894, "share_of_its_oxygens_on_Si": 0.5, "share_of_its_oxygens_on_Hf": 0.33}, "P": {"effective_coordination_number": 3.93, "oxygen_bond_angstrom": 1.537, "share_of_its_oxygens_on_Si": 0.17, "share_of_its_oxygens_on_Hf": 0.75}}, "Si_O_Si_bridges": 44, "oxygens_on_one_Si": 8, "O_O_bonds": 0}, "structure_from_the_learned_potentials": {"cell_angstrom": [10.5, 10.5, 30.0], "elements": "Si Si Si O O Si O Si O O O O O Si O Si O Si O O O Si O O Si O O O O O Si Si Si O Si Si O Si O O O O Si O Si O O O O O Si Si O O O Si Si O O O Si O O Si O O O O O O O O O O Hf O Hf Hf Hf O O Hf O O O O O O Hf Hf O Hf Hf O O Hf Hf O O Hf Hf Hf O O O Hf O Hf O Hf Hf O O O O O Hf O O Hf O O O O O O O O O O Hf O O O O O Hf O O Hf O O O Hf O Li P O O P O O O O O P O O O P O P Li O O P O O", "tags": "011111111000010101011101111100100011001111100111110000000001000010010111211122221121122112212122121221212111221211121122111121211211222121222221111111111111111111111111", "positions_angstrom": [[6.223, 4.49, 6.712], [6.914, 8.572, 12.036], [7.988, 5.762, 11.709], [6.053, 1.368, 12.812], [2.844, 4.039, 14.038], [0.62, 5.703, 11.058], [0.912, 4.812, 9.731], [9.679, 9.585, 12.838], [0.428, 7.846, 17.453], [4.187, 0.811, 6.061], [7.568, 8.087, 6.163], [6.368, 3.982, 8.239], [7.666, 4.291, 5.964], [4.491, 7.184, 13.481], [9.73, 7.758, 7.644], [5.449, 1.959, 11.502], [4.166, 2.169, 8.255], [1.258, 4.167, 13.588], [9.373, 4.705, 7.898], [7.837, 5.49, 13.297], [10.264, 1.842, 15.878], [1.971, 8.99, 13.221], [4.89, 8.663, 6.516], [0.38, 8.653, 13.504], [9.908, 1.979, 14.25], [6.558, 9.505, 10.76], [9.706, 0.534, 13.573], [6.543, 2.44, 10.369], [3.679, 10.112, 8.354], [10.27, 10.38, 7.371], [7.335, 3.631, 9.619], [9.988, 9.17, 8.385], [6.169, 7.696, 6.972], [6.127, 0.39, 8.536], [6.916, 9.459, 9.168], [4.184, 4.278, 13.094], [9.416, 6.224, 5.614], [9.2, 7.764, 6.109], [7.173, 4.866, 10.664], [1.467, 4.958, 12.195], [2.997, 7.798, 13.615], [10.14, 9.507, 11.257], [1.005, 8.812, 10.637], [8.571, 9.499, 9.062], [10.389, 3.931, 8.91], [5.58, 8.226, 12.928], [8.999, 3.276, 9.686], [7.469, 7.234, 11.369], [1.097, 7.208, 10.817], [0.666, 2.657, 13.468], [9.216, 4.729, 6.268], [3.746, 9.859, 6.734], [6.428, 7.874, 8.595], [5.076, 3.48, 6.106], [2.205, 9.547, 6.194], [0.645, 10.102, 6.038], [0.906, 2.618, 6.369], [0.977, 9.071, 9.005], [0.717, 1.18, 5.566], [4.46, 3.266, 11.916], [3.995, 2.358, 6.635], [5.842, 6.102, 6.673], [2.51, 2.918, 6.243], [4.596, 0.791, 9.017], [4.452, 0.986, 10.604], [0.59, 2.769, 7.989], [10.373, 3.712, 5.692], [2.171, 9.359, 11.638], [10.183, 8.895, 5.343], [8.137, 9.119, 12.974], [8.612, 2.949, 14.285], [4.335, 5.825, 12.612], [9.809, 4.598, 22.835], [8.15, 3.304, 20.22], [7.995, 10.036, 18.944], [1.057, 5.993, 21.007], [1.06, 0.464, 23.128], [6.309, 8.372, 24.225], [2.805, 3.125, 24.227], [6.309, 9.846, 22.836], [2.507, 0.33, 19.232], [9.979, 1.863, 20.405], [6.308, 1.873, 22.642], [0.998, 0.722, 21.113], [4.39, 8.266, 20.809], [4.557, 1.829, 24.6], [1.059, 1.834, 24.6], [4.662, 0.797, 20.881], [3.385, 2.978, 16.828], [9.808, 3.127, 24.227], [2.81, 9.848, 22.841], [9.905, 7.185, 20.599], [6.306, 3.124, 24.227], [9.124, 6.639, 16.112], [1.059, 7.082, 24.601], [9.812, 8.376, 24.229], [4.263, 9.824, 19.471], [2.809, 1.876, 22.642], [6.539, 6.474, 18.911], [4.558, 0.462, 23.127], [4.556, 5.71, 23.12], [6.412, 2.242, 20.602], [6.312, 7.122, 22.638], [9.956, 10.486, 19.1], [8.054, 1.829, 24.598], [1.154, 9.564, 18.478], [8.33, 8.496, 20.424], [2.589, 2.022, 20.475], [8.06, 7.079, 24.594], [1.058, 5.715, 23.124], [6.418, 7.574, 20.526], [1.055, 4.276, 24.654], [0.995, 3.145, 20.464], [7.97, 0.796, 20.869], [9.31, 4.003, 16.859], [4.557, 4.27, 24.648], [8.767, 4.931, 14.955], [4.91, 5.816, 21.011], [9.815, 1.878, 22.643], [2.809, 8.374, 24.227], [5.358, 4.162, 14.298], [3.4, 5.321, 19.288], [3.164, 1.336, 15.738], [6.196, 9.211, 19.338], [8.057, 4.271, 24.649], [8.105, 5.921, 20.918], [9.811, 9.848, 22.84], [0.996, 8.347, 20.189], [7.209, 0.182, 16.911], [6.308, 4.596, 22.835], [2.707, 7.115, 20.378], [1.544, 10.174, 16.58], [4.56, 7.077, 24.594], [2.807, 7.125, 22.64], [9.819, 7.128, 22.641], [3.403, 2.658, 18.667], [8.057, 5.71, 23.122], [3.008, 8.295, 18.646], [2.805, 4.598, 22.838], [8.058, 0.46, 23.127], [4.561, 9.519, 24.652], [8.057, 9.52, 24.653], [1.061, 9.524, 24.657], [7.807, 5.01, 19.117], [5.003, 6.604, 14.993], [3.779, 7.836, 16.865], [2.739, 10.365, 15.623], [4.783, 0.23, 17.722], [5.611, 2.257, 16.572], [6.029, 1.032, 17.36], [0.206, 4.969, 14.494], [1.358, 3.462, 16.835], [3.76, 9.293, 15.802], [8.536, 8.505, 17.667], [9.569, 5.679, 11.392], [9.494, 7.362, 17.375], [4.368, 4.786, 16.529], [5.832, 4.084, 19.347], [6.84, 5.125, 16.036], [10.42, 2.933, 17.008], [2.242, 10.312, 14.125], [5.432, 5.164, 15.506], [6.786, 2.086, 14.244], [4.262, 3.419, 20.954], [10.18, 2.307, 18.353], [4.538, 4.639, 20.048], [6.65, 1.421, 18.787], [9.392, 6.334, 18.638]]}, "structure_after_r2SCAN": {"cell_angstrom": [10.5, 10.5, 30.0], "elements": "Si Si Si O O Si O Si O O O O O Si O Si O Si O O O Si O O Si O O O O O Si Si Si O Si Si O Si O O O O Si O Si O O O O O Si Si O O O Si Si O O O Si O O Si O O O O O O O O O O Hf O Hf Hf Hf O O Hf O O O O O O Hf Hf O Hf Hf O O Hf Hf O O Hf Hf Hf O O O Hf O Hf O Hf Hf O O O O O Hf O O Hf O O O O O O O O O O Hf O O O O O Hf O O Hf O O O Hf O Li P O O P O O O O O P O O O P O P Li O O P O O", "tags": "011111111000010101011101111100100011001111100111110000000001000010010111211122221121122112212122121221212111221211121122111121211211222121222221111111111111111111111111", "positions_angstrom": [[6.223, 4.49, 6.712], [7.129, 8.595, 11.983], [8.186, 5.815, 11.618], [6.127, 1.381, 12.79], [3.095, 4.074, 13.97], [0.803, 5.683, 10.959], [1.0, 4.825, 9.606], [9.85, 9.636, 12.819], [1.438, 7.606, 17.062], [4.187, 0.811, 6.061], [7.568, 8.087, 6.163], [6.368, 3.982, 8.239], [7.666, 4.291, 5.964], [4.664, 7.222, 13.384], [9.73, 7.758, 7.644], [5.539, 1.952, 11.467], [4.166, 2.169, 8.255], [1.531, 4.156, 13.433], [9.373, 4.705, 7.898], [8.069, 5.636, 13.227], [10.532, 1.889, 15.71], [2.2, 9.097, 13.122], [4.89, 8.663, 6.516], [0.623, 8.828, 13.518], [10.15, 2.052, 14.088], [6.637, 9.526, 10.762], [9.846, 0.625, 13.447], [6.628, 2.441, 10.344], [3.679, 10.112, 8.354], [10.27, 10.38, 7.371], [7.374, 3.657, 9.603], [9.988, 9.17, 8.385], [6.169, 7.696, 6.972], [6.127, 0.39, 8.536], [6.924, 9.466, 9.155], [4.404, 4.323, 12.975], [9.416, 6.224, 5.614], [9.2, 7.764, 6.109], [7.276, 4.913, 10.652], [1.726, 4.921, 12.033], [3.189, 7.868, 13.518], [10.251, 9.478, 11.246], [1.103, 8.804, 10.602], [8.571, 9.499, 9.062], [10.389, 3.931, 8.91], [5.82, 8.187, 12.871], [9.039, 3.285, 9.701], [7.772, 7.318, 11.255], [1.238, 7.207, 10.804], [0.958, 2.639, 13.32], [9.216, 4.729, 6.268], [3.746, 9.859, 6.734], [6.428, 7.874, 8.595], [5.076, 3.48, 6.106], [2.205, 9.547, 6.194], [0.645, 10.102, 6.038], [0.906, 2.618, 6.369], [0.977, 9.071, 9.005], [0.717, 1.18, 5.566], [4.584, 3.301, 11.805], [3.995, 2.358, 6.635], [5.842, 6.102, 6.673], [2.51, 2.918, 6.243], [4.596, 0.791, 9.017], [4.501, 0.99, 10.604], [0.59, 2.769, 7.989], [10.373, 3.712, 5.692], [2.306, 9.397, 11.526], [10.183, 8.895, 5.343], [8.315, 9.142, 12.975], [8.905, 3.074, 14.138], [4.498, 5.874, 12.508], [10.787, 4.425, 22.585], [8.995, 3.206, 20.128], [8.984, 9.934, 18.754], [2.037, 5.834, 20.773], [2.038, 0.29, 22.878], [7.287, 8.199, 23.975], [3.783, 2.952, 23.977], [7.287, 9.672, 22.586], [3.462, 0.114, 18.979], [10.913, 1.668, 20.21], [7.286, 1.7, 22.392], [1.988, 0.561, 20.885], [5.344, 8.067, 20.501], [5.535, 1.656, 24.35], [2.037, 1.66, 24.35], [5.59, 0.607, 20.605], [3.59, 3.051, 16.608], [10.786, 2.954, 23.977], [3.788, 9.675, 22.591], [10.844, 7.016, 20.361], [7.284, 2.951, 23.977], [9.78, 6.558, 16.0], [2.037, 6.908, 24.351], [10.79, 8.203, 23.979], [5.258, 9.64, 19.154], [3.787, 1.703, 22.392], [7.567, 6.329, 18.665], [5.536, 0.289, 22.877], [5.534, 5.537, 22.87], [7.338, 2.081, 20.331], [7.29, 6.949, 22.388], [10.99, 10.38, 18.947], [9.032, 1.656, 24.348], [2.083, 9.38, 18.21], [9.316, 8.357, 20.269], [3.53, 1.81, 20.185], [9.038, 6.906, 24.344], [2.036, 5.542, 22.874], [7.424, 7.405, 20.284], [2.033, 4.103, 24.404], [1.91, 2.921, 20.054], [8.915, 0.646, 20.624], [9.578, 3.981, 16.863], [5.535, 4.097, 24.398], [9.052, 5.004, 14.803], [5.907, 5.604, 20.747], [10.793, 1.705, 22.393], [3.787, 8.201, 23.977], [5.648, 4.232, 14.102], [4.332, 5.164, 19.051], [3.829, 1.468, 15.454], [7.207, 9.069, 19.15], [9.035, 4.098, 24.399], [9.087, 5.781, 20.689], [10.789, 9.675, 22.59], [1.946, 8.154, 19.892], [8.264, -0.12, 16.782], [7.286, 4.422, 22.585], [3.657, 6.956, 20.085], [2.264, 10.309, 16.402], [5.538, 6.904, 24.344], [3.785, 6.952, 22.39], [10.797, 6.954, 22.391], [4.063, 2.521, 18.3], [9.035, 5.537, 22.872], [3.96, 8.152, 18.328], [3.783, 4.425, 22.588], [9.036, 0.287, 22.877], [5.539, 9.346, 24.402], [9.035, 9.347, 24.403], [2.039, 9.351, 24.407], [8.76, 4.806, 18.854], [5.171, 6.618, 14.908], [4.588, 7.954, 16.454], [3.369, 10.492, 15.339], [5.798, 0.023, 17.395], [6.832, 1.931, 16.103], [7.073, 0.807, 17.044], [0.496, 4.947, 14.35], [1.612, 3.462, 16.759], [4.414, 9.444, 15.421], [9.685, 8.409, 17.616], [9.76, 5.601, 11.338], [10.474, 7.194, 17.176], [4.776, 4.681, 16.38], [6.748, 3.933, 18.999], [7.159, 5.265, 15.812], [10.69, 2.877, 16.895], [2.663, 10.436, 13.93], [5.746, 5.19, 15.326], [7.006, 2.006, 14.203], [5.209, 3.217, 20.611], [10.506, 2.164, 18.194], [5.497, 4.476, 19.757], [7.563, 1.294, 18.51], [10.42, 6.153, 18.421]]}, "run_times": ["melt and quench of 2 cells with the learned potential PET-MAD, 64 runs (168 atoms): 2,181 to 4,657 s each on 4 vCPUs (AMD EPYC, Intel Xeon).", "r²SCAN relaxation, 128 runs (168 atoms): 106 to 568 s each on 16 vCPUs (AMD EPYC, Intel Xeon).", "HSE06 single point, 4 runs (168 atoms): 390 to 736 s each on 16 vCPUs (AMD EPYC, Intel Xeon)."]}